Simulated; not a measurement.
{"formula": "Rb5PuO4", "space_group": "P-1", "property": "band gap", "method": {"name": "HSE06, without phonons or spin–orbit coupling", "program": "dft", "known_error": "We have no test on such magnets, and in our tests on four magnetic dioxides of actinides HSE06 missed the measured gap by 0.3 eV on average."}, "notes": ["Whether the gap is direct is judged in the zone of the magnetic cell, which is twice as large as the crystal's primitive cell and folds its bands.", "HSE06 with spin–orbit coupling isn't set up here for magnets.", "Spin–orbit coupling, which is left out, splits a partly filled f shell, and may change this gap markedly.", "The remaining notes are on the crystal's structure and ground state.", "A partly filled 5f shell has several states in r²SCAN, and a calculation can end in one that is up to 0.1 eV per atom above the lowest, with another gap and another ranking of the magnetic orders. An order of the 5f electrons can distort a crystal far more here than it really does: in our tests it strained a cubic one by 3.5%.", "r²SCAN puts the filled 5f levels of plutonium too high and the empty ones too low, so the real gap may be much wider than r²SCAN's, as it was by 1.5 to 2 eV in our tests of three dioxides.", "The ground state's two gaps alone don't show whether spin–orbit coupling has inverted the bands.", "r²SCAN+rVV10 can choose the wrong magnetic order, or give one to a crystal that really has none."], "caution": "The crystal's structure or ground state is in some doubt; see the notes after the results.", "structure": {"cell": {"a": 3.691, "b": 7.633, "c": 10.235, "alpha": 90.14, "beta": 96.28, "gamma": 90}, "sites": [["Rb", "1a", 0, 0, 0], ["Rb", "2i", 0.416, 0.2686, 0.7231], ["Rb", "2i", 0.416, 0.7293, 0.723], ["Pu", "1c", 0, 0.5, 0], ["O", "2i", 0.063, 0.5008, 0.2085], ["O", "2i", 0.5, 0.3003, 0.0001]], "relaxed_in": "r²SCAN+rVV10", "starting_structure": "a calculated one from the Alexandria database"}, "values": {"band_gap_eV": 0.22, "gap_type": "indirect", "least_direct_gap_eV": 0.49, "band_gap_with_spin_orbit_eV": null}, "ground_state": {"method": "r²SCAN+rVV10", "program": "dft", "energy_above_hull_meV_per_atom": 40, "band_gap_eV": 0.25, "band_gap_with_spin_orbit_eV": 0.05, "magnetic_order": "antiferromagnetic"}, "notes_on_the_results": {"notes": ["The remaining notes are on the crystal's structure and ground state.", "The crystal's structure is within 0.1 Å of space group P2/m.", "The crystal's relaxation began in space group C2/m with 10 atoms in the primitive cell, and didn't keep that symmetry.", "The ground state's moments on plutonium are the spins alone, without the orbital moments that spin–orbit coupling brings. The real moments on plutonium, and their order, may be quite different, or they may vanish."]}, "run_times": {"this_property": ["HSE06 single point with band energies, 3 runs (20 atoms, 12 k-points, bands at 7 k-points, spin-polarised): 7.5 to 10 min each on 16 vCPUs, summing to 28 min.", "PBEsol+U single point, 2 runs (20 atoms, 4 k-points, spin-polarised): 6 to 10 s each on 4 vCPUs (AMD EPYC).", "PBEsol+U search for the lowest filling of the orbitals (20 atoms, 4 k-points, spin-polarised, light settings): 28 s on 4 vCPUs (AMD EPYC).", "Together these used 7.5 vCPU-hours."]}}